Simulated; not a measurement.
{"formula": "Ba2Cu2VF12", "space_group": "P-1", "property": "electric field gradients and quadrupole couplings", "method": {"name": "r²SCAN+U (U = 3 eV on Cu and 1 eV on V)", "program": "dft", "known_error": "In our tests on 74 crystals, none a known magnet or with a U, 83 quadrupole couplings lay typically 10% from the measured ones, but small ones can be far off, and in four salts with nearly degenerate d orbitals Fe's Mössbauer splittings were mostly 1.6 to 3 times too large."}, "notes": ["The gradients are for atoms at rest. Vzz is the tensor's principal value of largest size. A coupling is the size of eQVzz/h, for the isotope's tabulated quadrupole moment Q (Stone, IAEA, INDC(NDS)-0833, 2021). A site's number counts its element's sites in the structure's order.", "The gradients are those of the magnetic state, whose order, uneven filling of the orbitals or slight distortion can give a site a gradient or an asymmetry that the structure's symmetry forbids. Where it makes a site's atoms differ, the largest is given. An NQR line leaves out the hyperfine field of that order, which would split it.", "The remaining notes are on the crystal's structure and ground state.", "In our tests on five chlorides and bromides, the gap in r²SCAN with a U was up to 1.5 eV too narrow. We have tested no fluoride, whose gap may be several eV too narrow.", "r²SCAN+U can choose the wrong magnetic order, or give one to a crystal that really has none."], "caution": "Some of these results are doubtful; see the notes after them.", "values": {"sites": {"Ba": {"Vzz_1e21_V_per_m2": -4.86, "asymmetry": 0.52, "isotope": "137Ba", "quadrupole_coupling_size_MHz": 27.7, "highest_NQR_line_MHz": 14.5}, "Cu": {"Vzz_1e21_V_per_m2": 20.4, "asymmetry": 0.9, "Vzz_axis": "towards a neighbouring F", "isotope": "63Cu", "quadrupole_coupling_size_MHz": 108, "highest_NQR_line_MHz": 61.0}, "V": {"Vzz_1e21_V_per_m2": 6.88, "asymmetry": 0.41, "isotope": "51V", "quadrupole_coupling_size_MHz": 8.65, "highest_NQR_line_MHz": 1.82}, "F1": {"Vzz_1e21_V_per_m2": 5.51, "asymmetry": 0.35}, "F2": {"Vzz_1e21_V_per_m2": 8.39, "asymmetry": 0.11}, "F3": {"Vzz_1e21_V_per_m2": 5.07, "asymmetry": 0.54}, "F4": {"Vzz_1e21_V_per_m2": 7.86, "asymmetry": 0.14}, "F5": {"Vzz_1e21_V_per_m2": 8.03, "asymmetry": 0.83}, "F6": {"Vzz_1e21_V_per_m2": 9.38, "asymmetry": 0.34}}}, "structure": {"cell": {"a": 5.328, "b": 7.045, "c": 7.298, "alpha": 65.52, "beta": 69.27, "gamma": 72.14}, "sites": [["Ba", "2i", 0.2247, 0.2882, 0.2881], ["Cu", "2i", 0.4497, 0.7141, 0.3313], ["V", "1a", 0, 0, 0], ["F", "2i", 0.0325, 0.7409, -0.0044], ["F", "2i", 0.0878, 0.8826, 0.2585], ["F", "2i", 0.2307, 0.4557, 0.5607], ["F", "2i", 0.3254, 0.8474, 0.5323], ["F", "2i", 0.369, 1.0002, 0.8625], ["F", "2i", 0.4639, 0.4122, 0.8679]], "relaxed_in": "r²SCAN+U (U = 3 eV on Cu and 1 eV on V)", "starting_structure": "a calculated one from the Materials Project"}, "ground_state": {"method": "r²SCAN+U", "program": "dft", "energy_above_hull_meV_per_atom": 7, "magnetic_order": "antiferromagnetic", "kind_of_order_is_decided_in_this_method": false}, "notes_on_the_results": {"notes": ["By Löwdin's projections, Cu's d orbitals hold 9.17 electrons, and dxy + dx²−y² − (dxz + dyz)/2 − dz² is +0.69, with z along the axis of Vzz. These counts move charge from anions to cations, so they compare only between sites with like neighbours, and to about 0.03 electron. A positive imbalance makes Vzz more positive, but uneven p orbitals, which aren't counted, often outweigh it.", "Where the asymmetry is near 1, Vzz's sign and axis say little.", "The remaining notes are on the crystal's structure and ground state.", "The magnetic order is undecided, since the lowest states are too close to rank with confidence.", "The electrons with a U may settle in several states, and this is the lowest that a search found in this cell."]}, "run_times": {"this_property": ["r²SCAN+U single point with electric field gradients (34 atoms, 96 k-points, spin-polarised): 2.3 min on 16 vCPUs (AMD EPYC).", "r²SCAN+U single point (34 atoms, 96 k-points, spin-polarised): 3.3 min on 16 vCPUs (AMD EPYC).", "Together these used 90 vCPU-minutes."]}}